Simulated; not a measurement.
{"property": "core-level binding energies and their shifts (XPS)", "surface": "bare NiAl(110)", "species": "SiHCl3 (trichlorosilane), after a reaction on the surface. It is split into Cl2HSi (bonded to the surface's Ni) and Cl (bonded to the surface's Al and Ni). Within the adsorbate 1 Si–Cl bond opened.", "structure_from": "r²SCAN+rVV10 in our DFT code relaxed it, after a search with a learned potential. That search was for the whole adsorbate and met this product on the way, so other products may lie lower, and the barrier to it wasn't calculated. In that functional it lies at -1.41 eV from the clean slab and the free adsorbate.", "series": ["Core levels of the products of the adsorption of the chlorosilanes on bare NiAl(110), changing the number of Cl", "Core levels of the products of the adsorption of SiHCl3 on bare silicides and aluminides, changing the compound"], "slab": "The slab was cut from the bulk crystal, with 4 atomic layers. The lowest 2 are held at the bulk's places. Here its cell has 32 Ni, 32 Al, Si, H and 3 Cl in all, on 0.92 nm², which makes 1.08 of the added species per nm².", "definition": "A binding energy is the energy that takes one electron out of that atom's core shell, with the other electrons relaxed and the nuclei held, as in the main line of an X-ray photoelectron spectrum (XPS). It counts from the Fermi level. For a shift from a gas, the clean face's work function is added. A shift is this line less the other, so that a positive one is a higher binding energy. Its initial-state part is the change in the depth of the shell's Kohn–Sham level without a hole, and its final-state part is the rest, which is negative where the hole is better screened. Satellites, multiplets and vibrations are left out.", "method": "Plane-wave PAW DFT in VASP 6.6.1, in r²SCAN, RPBE and PBEsol, all on that one structure, with a cutoff of 450 eV, real-space projectors, Gaussian smearing of 0.15 eV, a Γ-centred 3×3 mesh, and the Coulomb kernel cut off across the vacuum. The PAW files are Ni, Al_GW, Si_GW, H and Cl_GW. Each energy is the difference of two self-consistent total energies, with and without the hole (ΔSCF). The hole is spherical and has no spin, and the rest of the core is frozen. The runs have no spin. The electron goes to the Fermi level. Our own classical correction, for a charge and its mirror image with the calculated dipole, takes out the repulsion of the hole's periodic images. Charges are Bader's, from critic2, and count the hole's own. They're only a rough guide to a shift, since a hole makes its atom's basin swell, and the border between two atoms of one element moves easily. So a species' gain of Bader electrons overstates what the hole draws from the slab, most of all where its atom is bonded to the surface. A bond here is a distance within about 0.4 Å of the sum of two covalent radii. For H that is 0.3 Å, so a line's fragment may be named without an H that bridges to the surface.", "scale": "The calculation gives only differences, so each functional is made to match one measured line of each element, which no shift depends on: Si 2p3/2 at 107.1 eV in SiH4 gas (our estimate from the 107.3 eV that Ozaki et al., 2016 give for Si 2p, which we take for the doublet's centre); Cl 2p3/2 at 207.39 eV in HCl gas (as given by Beach, 1985); Ni 2p3/2 at 852.8 eV from the Fermi level in NiAl (as given by Hsu et al., 1988); Al 2p3/2 at 72.7 eV from the Fermi level in aluminium (as given by Preobrajenski et al., 2021).", "known_errors": "Our lab check was on faces of metals, clean and with atoms or small molecules. r²SCAN missed 19 measured shifts of the substrate's own top atoms by 0.07 eV on average, or 20% of their mean size (RPBE by 0.06 eV and PBEsol by 0.06 eV), and by 0.1 at most, and had the right sign in 15 of the 15 of 0.2 eV or more. It missed 34 binding energies by 0.20 eV on average, or 0.05% (RPBE by 0.26 eV and PBEsol by 0.27 eV), and by 0.7 at most. In a change of those from one species or surface to another it missed by 0.29 eV, or 23% of the changes' mean size. That met our own marks. It had no case like this one, with such a species on this sort of substrate, so these values' errors may be larger. The scale of Al is set in a metallic crystal, and carries over to other materials less well. On such scales r²SCAN's binding energies of gases were off from measurements by -0.1 to +0.1 eV for Sn, -1.2 to -0.3 eV for Ti, -1.1 to -0.3 eV for Cr, +0.3 to +0.4 eV for Fe and +0.2 to +0.9 eV for Co (at most 0.3%), and no other element was tested. A distance between such a line and another element's has that error too, and shifts between like compounds should be surer. On the molecules by which we chose the PAW files, r²SCAN's shifts differed on average from those of all-electron PySCF, whose whole core relaxes, by 0.18 eV for Si (7%; 6 molecules; 0.11 eV in the final-state part alone), 0.09 eV for Cl (3%; 7 molecules; 0.03 eV in the final-state part alone), 0.08 eV for Ni (8%; 3 molecules; 0.23 eV in the final-state part alone) and 0.15 eV for Al (6%; 6 molecules; 0.09 eV in the final-state part alone). In tests on Al, Cu or Ru, a line moved by 0.02 eV on average and 0.07 at most with the holes twice as far apart, at the same coverage (6 holes, in PBEsol); by 0.01 eV on average and 0.02 at most with a finer k-mesh (6 holes, in PBEsol); by 0.04 eV on average and 0.14 at most with a cutoff of 600 eV and exact projectors (6 holes, in r²SCAN). At the top of a tall species the holes' distance moved one by 0.11 eV. No thicker slab of a metal was tested. No shift of a surface species from a free molecule was checked against measurements, and such a one also has the error of the face's vacuum level. The lines are for this coverage, and include the field of the species in the other cells. In three PBEsol tests outside metals, a quarter of the coverage moved a line by 0.14 to 0.37 eV, or 14 to 27% of the species' change to the vacuum level. A line also depends on its structure: bonds 0.02 Å shorter moved one molecule's Hf 4f by 0.22 eV.", "substrate": {"about": "Its own lines are of a hole in a supercell of 128 atoms of the bulk crystal, at the slab's calculated lattice. The scales' crystals have lattices of their own, so even a pure metal's line can differ a little from the one that sets its scale.", "binding_energy_eV": {"Ni 2p3/2": {"r²SCAN": 852.87, "RPBE": 852.87, "PBEsol": 852.87}, "Al 2p3/2": {"r²SCAN": 72.42, "RPBE": 72.48, "PBEsol": 72.46}}, "clean_face's_work_function_eV": {"r²SCAN": 4.83, "RPBE": 4.62, "PBEsol": 4.81}, "work_function_with_the_species_in_r²SCAN_eV": 4.86}, "lines": [{"line": "Si 2p3/2", "atom": "Si1", "which_is": "Si in Cl2HSi, bonded to H and 2 Cl, and to Ni of the surface", "atoms_like_it_with_itself": 1, "bond_lengths_ang": {"H": [1.48], "Cl": [2.13, 2.17], "surface Ni": [2.18]}, "height_over_the_clean_face's_outermost_heavy_atom_ang": 2.1, "binding_energy_eV": {"r²SCAN": 101.01, "RPBE": 100.97, "PBEsol": 100.99}, "shifts": [{"from": "free SiHCl3's Si bonded to H and 3 Cl", "eV": {"r²SCAN": -3.71, "RPBE": -3.74, "PBEsol": -3.58}, "initial-state_part_in_r²SCAN_eV": -0.8, "final-state_part_in_r²SCAN_eV": -2.91}], "in_r²SCAN": {"bader_charge_without_and_with_the_hole_e": [1.97, 1.12], "species'_gain_of_bader_electrons_with_the_hole": 1.09, "correction_for_the_hole's_images_already_included_eV": -0.02}}, {"line": "Cl 2p3/2", "atom": "Cl2", "which_is": "Cl, bonded to Al and 2 Ni of the surface", "atoms_like_it_with_itself": 1, "bond_lengths_ang": {"surface Al": [2.31], "surface Ni": [2.43, 2.52]}, "height_over_the_clean_face's_outermost_heavy_atom_ang": 1.7, "binding_energy_eV": {"r²SCAN": 198.89, "RPBE": 198.91, "PBEsol": 198.96}, "shifts": [{"from": "free SiHCl3's Cl bonded to Si", "eV": {"r²SCAN": -2.89, "RPBE": -2.98, "PBEsol": -2.82}, "initial-state_part_in_r²SCAN_eV": 0.47, "final-state_part_in_r²SCAN_eV": -3.36}], "in_r²SCAN": {"bader_charge_without_and_with_the_hole_e": [-0.71, -0.13], "species'_gain_of_bader_electrons_with_the_hole": 0.49, "correction_for_the_hole's_images_already_included_eV": -0.01}}, {"line": "Cl 2p3/2", "atom": "Cl3", "which_is": "Cl in Cl2HSi, bonded to Si", "atoms_like_it_with_itself": 2, "bond_lengths_ang": {"Si": [2.13]}, "height_over_the_clean_face's_outermost_heavy_atom_ang": 2.9, "binding_energy_eV": {"r²SCAN": 199.13, "RPBE": 199.13, "PBEsol": 199.15}, "shifts": [{"from": "free SiHCl3's Cl bonded to Si", "eV": {"r²SCAN": -2.65, "RPBE": -2.76, "PBEsol": -2.63}, "initial-state_part_in_r²SCAN_eV": -0.04, "final-state_part_in_r²SCAN_eV": -2.61}], "in_r²SCAN": {"bader_charge_without_and_with_the_hole_e": [-0.78, -0.09], "species'_gain_of_bader_electrons_with_the_hole": 0.63, "range_of_the_like_atoms'_initial-state_shifts_from_this_one_eV": [0.0, 0.2], "correction_for_the_hole's_images_already_included_eV": -0.06}}, {"line": "Ni 2p3/2", "atom": "Ni4", "which_is": "surface Ni bonded to 6 Al and 4 Ni, and to Si of the species", "atoms_like_it_with_itself": 1, "bond_lengths_ang": {"Al": [2.42, 2.45, 2.48, 2.48, 2.5, 2.5], "Ni": [2.79, 2.79, 2.87, 2.96], "species Si": [2.18]}, "height_over_the_clean_face's_outermost_heavy_atom_ang": -0.1, "binding_energy_eV": {"r²SCAN": 853.56, "RPBE": 853.49, "PBEsol": 853.46}, "shifts": [{"from": "the substrate's own line", "eV": {"r²SCAN": 0.68, "RPBE": 0.62, "PBEsol": 0.59}, "initial-state_part_in_r²SCAN_eV": 0.64, "final-state_part_in_r²SCAN_eV": 0.04}], "in_r²SCAN": {"bader_charge_without_and_with_the_hole_e": [-1.96, -1.15], "correction_for_the_hole's_images_already_included_eV": 0.0}}, {"line": "Al 2p3/2", "atom": "Al5", "which_is": "surface Al bonded to 6 Ni and 4 Al, and to Cl of the species", "atoms_like_it_with_itself": 1, "bond_lengths_ang": {"Ni": [2.42, 2.43, 2.48, 2.49, 2.58, 2.6], "Al": [2.82, 2.89, 2.94, 2.97], "species Cl": [2.31]}, "height_over_the_clean_face's_outermost_heavy_atom_ang": 0.0, "binding_energy_eV": {"r²SCAN": 72.94, "RPBE": 72.97, "PBEsol": 72.95}, "shifts": [{"from": "the substrate's own line", "eV": {"r²SCAN": 0.52, "RPBE": 0.49, "PBEsol": 0.49}, "initial-state_part_in_r²SCAN_eV": 0.6, "final-state_part_in_r²SCAN_eV": -0.08}], "in_r²SCAN": {"bader_charge_without_and_with_the_hole_e": [1.79, 0.34], "correction_for_the_hole's_images_already_included_eV": 0.0}}, {"line": "Ni 2p3/2", "atom": "Ni6", "which_is": "surface Ni bonded to 6 Al and 4 Ni, and to Cl of the species", "atoms_like_it_with_itself": 2, "bond_lengths_ang": {"Al": [2.38, 2.42, 2.46, 2.51, 2.52, 2.6], "Ni": [2.77, 2.79, 2.87, 2.87], "species Cl": [2.52]}, "height_over_the_clean_face's_outermost_heavy_atom_ang": -0.2, "binding_energy_eV": {"r²SCAN": 852.45, "RPBE": 852.45, "PBEsol": 852.45}, "shifts": [{"from": "the substrate's own line", "eV": {"r²SCAN": -0.42, "RPBE": -0.42, "PBEsol": -0.42}, "initial-state_part_in_r²SCAN_eV": -0.37, "final-state_part_in_r²SCAN_eV": -0.05}], "in_r²SCAN": {"bader_charge_without_and_with_the_hole_e": [-1.41, -0.63], "correction_for_the_hole's_images_already_included_eV": 0.0}}], "agreement_of_the_functionals": {"shifts_whose_sign_they_agree_on": 6, "shifts_whose_sign_they_disagree_on": 0, "their_mean_span": "0.10 eV, or 5% of the shifts' mean size"}, "clean_face's_top_atoms'_binding_energies_in_r²SCAN_eV": ["Al bonded to 6 Ni and 4 Al, 0.0 Å deep: 72.25", "Ni bonded to 6 Al and 4 Ni, 0.2 Å deep: 852.50", "Al bonded to 8 Ni and 6 Al, 2.1 Å deep: 72.27", "Ni bonded to 8 Al and 6 Ni, 2.1 Å deep: 852.83"], "structure": {"about": "In Å, with z along the outward normal. The atoms with lines are numbered, and the rest of the species and the slab's nearest atoms follow.", "cell_ang": [[11.43, 0.0, 0.0], [-5.715, 8.082, 0.0], [0.0, 0.0, 20.0]], "atoms": ["Si1 0.00 0.00 0.00", "Cl2 -1.81 3.42 -0.33", "Cl3 1.15 1.60 0.79", "Ni4 -0.28 0.02 -2.16", "Al5 -1.76 1.93 -2.09", "Ni6 -0.29 4.08 -2.23", "H -1.11 -0.04 0.98", "Cl 1.12 -1.73 0.66", "Al 1.12 4.06 -4.14", "Al -1.73 4.05 -4.16", "Ni -3.16 4.09 -2.22", "Ni -3.23 0.01 -2.28", "Al 1.12 0.03 -4.17", "Al 1.12 6.07 -2.05", "Ni -0.31 2.03 -4.09", "Al -1.74 0.01 -4.16", "Al 1.12 -2.02 -1.98", "Ni -3.17 2.05 -4.14", "Al 1.18 2.05 -2.05", "Al -1.76 -2.00 -2.09", "Al -1.72 6.16 -2.13", "Ni -0.29 -1.97 -4.12", "Ni -0.31 6.07 -4.18", "Ni 2.59 0.03 -2.30", "Ni 2.57 4.06 -2.25", "Al -4.65 2.04 -2.10"]}, "run_times": ["the ground state of a slab in VASP, in PBEsol and then RPBE and then r²SCAN (69 atoms): 785 s on 16 vCPUs (AMD EPYC).", "a core hole of a slab in VASP, in PBEsol and then RPBE and then r²SCAN, 6 runs (69 atoms): 657 to 1,119 s each on 16 vCPUs (AMD EPYC, Intel Xeon)."]}